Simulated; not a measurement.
{"formula": "NdTe2", "space_group": "P4/nmm", "property": "relaxed structure and ground state", "method": {"name": "vdW-DF-cx", "program": "VASP 6.6.1", "in_general": "The crystal is relaxed with density functional theory in VASP, a plane-wave PAW code, using vdW-DF-cx, a nonlocal van der Waals functional, with spin. DFT starts from a learned potential's guess (PET-MAD or PET-OMat) where that lies near the starting structure, and from the starting structure too where the guess goes far. A few collinear magnetic orders are tried wherever a moment survives, and the relaxation keeps the starting symmetry unless such an order lowers it. All this is at 0 K, for perfectly ordered crystals, without zero-point energy, spin–orbit coupling or a Hubbard U. VASP gives the energies, forces and stresses, and our own optimiser moves the atoms and the cell, with the stress corrected for the finite cutoff.", "caveats": ["Holding 4f in the core can leave false steps in formation energy against La and Lu, which keep it in the valence. We haven't measured them in vdW-DF-cx. A frozen 4f shell overstates the lanthanides' contraction. In our r²SCAN tests against measured cells, insulators' volumes were typically 2% too large with Pr or Nd and 1 to 2% too small with Dy to Tm, against 0.5% too large with Y, La or Lu.", "Our PAW files hold the 4f electrons of Nd in the core, as those of a trivalent ion, so its 4f moments and levels are left out unless a method treats that shell by name."]}, "notes": ["Nd is calculated as trivalent, with its 4f electrons held in the core, so their moment and levels are left out.", "Holding 4f in the core can leave false steps in formation energy against La and Lu, which keep it in the valence. We haven't measured them in vdW-DF-cx. A frozen 4f shell overstates the lanthanides' contraction. In our r²SCAN tests against measured cells, insulators' volumes were typically 2% too large with Pr or Nd and 1 to 2% too small with Dy to Tm, against 0.5% too large with Y, La or Lu."], "values": {"volume_Å3_per_atom": 29.94, "density_g_per_cm3": 7.39, "formation_energy_eV_per_atom": -1.316, "band_gap_eV": 0.0, "magnetic_order_without_4f_moments": "none"}, "structure": {"origin_choice": 2, "cell": {"a": 4.449, "c": 9.073}, "sites": [["Nd", "2c", 0.25, 0.25, 0.2723], ["Te", "2a", 0.75, 0.25, 0], ["Te", "2c", 0.25, 0.25, 0.6304]], "relaxed_in": "vdW-DF-cx", "starting_structure": "a calculated one from the Materials Project", "before_relaxation": {"space_group": "P4/nmm", "origin_choice": 2, "cell": {"a": 4.514, "c": 9.171}, "sites": [["Nd", "2c", 0.25, 0.25, 0.2721], ["Te", "2a", 0.75, 0.25, 0], ["Te", "2c", 0.25, 0.25, 0.6297]]}}, "notes_on_the_results": {"notes": ["Relaxed NdTe₂: space group P4/nmm, 6 atoms in the primitive cell, 29.94 Å³ per atom, 7.39 g/cm³", "Neighbours: Nd has 9 Te (1 at 3.25, 4 at 3.27 and 4 at 3.32 Å). Te1 has 4 Te at 3.15 Å and 4 Nd at 3.32 Å. Te2 has 5 Nd (1 at 3.25 and 4 at 3.27 Å).", "Formation energy: −1.316 eV per atom, from double hcp Nd (space group P6_3/mmc) and trigonal Te (space group P3_121).", "Magnetism: no moments. No lower state came from starting with parallel spins. Nd's 4f moment is left out, since its 4f electrons are held in the core.", "Band gap (vdW-DF-cx): none, so it is a metal. The density of states at the Fermi level, averaged over about 0.1 eV, is 0.20 per eV per atom."]}, "run_times": {"this_calculation": ["The learned potential PET-OMat, first guess at the structure, which DFT may not use (6 atoms): 10 s on 4 vCPUs (AMD EPYC).", "VASP, vdW-DF-cx single point, 4 runs (6 atoms): from 18 s (128 k-points, light settings) to 1.7 min (128 k-points, spin-polarised, light settings) on 16 vCPUs, summing to 3.1 min.", "The learned potential PET-OMat, finite-difference Hessian to precondition DFT's relaxation, 2 runs (6 atoms): 8 to 9 s each on 4 vCPUs (Intel Xeon).", "VASP, vdW-DF-cx relaxation, 2 runs (6 atoms): 74 s (100 k-points, 4 steps) and 1.8 min (294 k-points, 3 steps) on 16 vCPUs.", "VASP, vdW-DF-cx single point with band energies (6 atoms, 294 k-points, bands at 72 k-points): 69 s on 16 vCPUs (AMD EPYC).", "Together these used 2.0 vCPU-hours."]}}